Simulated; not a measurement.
{"formula": "CoFe2O4", "space_group": "Imma", "property": "relaxed structure and ground state", "method": {"name": "PBE", "program": "dft", "in_general": "The crystal is relaxed with density functional theory in a plane-wave PAW code, using PBE, a GGA functional, with spin. DFT starts from a learned potential's guess (PET-MAD or PET-OMat) where that lies near the starting structure, and from the starting structure too where the guess goes far. A few collinear magnetic orders are tried wherever a moment survives, and the relaxation keeps the starting symmetry unless such an order lowers it. All this is at 0 K, for perfectly ordered crystals, without zero-point energy, spin–orbit coupling, a Hubbard U or long-range dispersion forces.", "caveats": ["The ground state's runs didn't search the filling of the open d or f shell, so a state of lower energy, perhaps with a gap, may have been missed.", "The real crystal is a cubic spinel that is mostly inverse, with Co and Fe mixed on the octahedral sites. This is an ordered model of the wholly inverse one, in Imma, whose a and b axes lie at 45° to the cube's."]}, "structure": {"cell": {"a": 5.938, "b": 5.839, "c": 8.379}, "sites": [["Co", "4a", 0, 0, 0], ["Fe", "4c", 0.25, 0.25, 0.25], ["Fe", "4e", 0, 0.25, 0.622], ["O", "8h", 0, 0.0106, 0.248], ["O", "8i", 0.2412, 0.25, 0.0056]], "relaxed_in": "PBE", "starting_structure": "a guess, made by putting its elements into the structure of NiFe2O4 from the Materials Project", "before_relaxation": {"space_group": "Imma", "cell": {"a": 5.936, "b": 5.939, "c": 8.341}, "sites": [["Co", "4a", 0, 0, 0], ["Fe", "4c", 0.25, 0.25, 0.25], ["Fe", "4e", 0, 0.25, 0.6225], ["O", "8h", 0, 0.0135, 0.2477], ["O", "8i", 0.2404, 0.25, 0.0084]]}}, "values": {"volume_Å3_per_atom": 10.38, "density_g_per_cm3": 5.36, "formation_energy_eV_per_atom": -1.156, "band_gap_eV": 0.0, "magnetic_order": "ferrimagnetic", "net_spin_moment_μB_per_formula_unit": 3.0, "largest_atomic_spin_moment_μB": 3.49}, "notes_on_the_results": {"notes": ["Relaxed CoFe₂O₄: space group Imma, 14 atoms in the primitive cell, 10.38 Å³ per atom, 5.36 g/cm³", "Neighbours: Co has 6 O (4 at 2.05 and 2 at 2.08 Å) [CoO₆ octahedron]. Fe1 has 6 O (4 at 2.04 and 2 at 2.05 Å) [FeO₆ octahedron, angles 87 to 93°]. Fe2 has 4 O at 1.87 Å [FeO₄ tetrahedron]. O1 has 3 Fe (1 at 1.87 and 2 at 2.04 Å) and 1 Co at 2.08 Å. O2 has 2 Fe at 1.87 and 2.05 Å and 2 Co at 2.05 Å. The shortest Co–Co distance is 2.92 Å, Co–Fe 2.95 Å and Fe–Fe 2.97 Å.", "Formation energy: −1.156 eV per atom, from ferromagnetic hcp Co (space group P6_3/mmc), ferromagnetic bcc Fe (space group Im-3m) and O₂ molecules.", "Magnetism: ferrimagnetic, with a net moment of 3.00 μB per formula unit (μ₀M = 0.481 T). Spins are parallel out to 2.97 Å, and opposed in all of the Fe1–Fe2 pairs at 3.45 Å and in all of the Co–Fe2 pairs at 3.46 Å. The moments within atomic spheres, whose radii are about 0.4 of each atom's shortest bond and so grow with it, are Co 2.38, Fe1 3.49, Fe2 −3.16, O1 0.09, O2 0.08 μB.", "This is the lowest state found from 32 collinear starts. On one structure close to the final one, rougher runs with fewer k-points give the states these energies in meV per Co or Fe atom, by the share of pairs that are opposed: this order (none of Co–Co at 2.92 Å, none of Co–Fe1 at 2.95 Å and all of Fe1–Fe2 at 3.45 Å), −272; none of Co–Co at 2.92 Å, half of Co–Fe1 at 2.95 Å and half of Fe1–Fe2 at 3.45 Å, −106; all of Co–Co at 2.92 Å, half of Co–Fe1 at 2.95 Å and half of Fe1–Fe2 at 3.45 Å, −58; Co opposed to Fe (none of Co–Co at 2.92 Å, all of Co–Fe1 at 2.95 Å and none of Fe1–Fe2 at 3.45 Å), 0. With each relaxed and with the full k-points, this state lies 302 meV per Co or Fe atom below parallel spins.", "In the relaxed state with parallel spins, an ion's moment is under half of its size here, so that difference isn't a coupling of the spins, and isn't counted as one.", "Band gap (PBE): none, so it is a metal. The density of states at the Fermi level, averaged over about 0.1 eV, is 0.37 per eV per atom. Its spin polarisation is 99%, in favour of the minority spin. It is a half-metal: the majority spin has a gap of 0.72 eV, with the Fermi level 0.08 eV above the gap's lower edge."]}, "run_times": {"this_calculation": ["The learned potential PET-OMat, first guess at the structure, which DFT may not use (14 atoms): 10 s on 4 vCPUs (Intel Xeon).", "PBE single point, 29 runs: from 5 s (14 atoms, 5×5×5 k-mesh, light settings) to 1.9 min (28 atoms, 64 k-points, spin-polarised, light settings) on 4 vCPUs, summing to 10 min.", "PBE single point, 5 runs (14 atoms, spin-polarised): from 10 s (576 k-points) to 25 s (5×5×5 k-mesh, light settings) on 16 vCPUs, summing to 80 s.", "PBE relaxation, 6 runs (14 atoms, spin-polarised): from 10 s (300 k-points, 6 steps) to 49 s (5×5×5 k-mesh, 10 steps) on 16 vCPUs, summing to 3.1 min.", "PBE single point, 5 runs (14 atoms, spin-polarised, light settings): from 25 s to 6.4 min (both of those: 5×5×5 k-mesh) on 4 vCPUs, summing to 17 min.", "PBE relaxation (14 atoms, 300 k-points, spin-polarised, 14 steps): 5.3 min on 16 vCPUs (AMD EPYC).", "PBE single point with band energies, 2 runs (14 atoms, 576 k-points, spin-polarised): 7 s (bands at 4 k-points) and 18 s (bands at 244 k-points) on 16 vCPUs (AMD EPYC).", "Together these used 4.5 vCPU-hours."]}}